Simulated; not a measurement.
{"formula": "Sr3Te2S", "space_group": "I4/mmm", "property": "point defect", "of": {"defect": "F on S's site"}, "method": {"name": "DD-RSH-CAM supercell at one k-point, with the atoms held where r²SCAN+rVV10 left them after a search in PBEsol, and corrected for its size", "program": "VASP 6.6.1, with our DFT code for the band gap and the permittivities, and pydefect 0.10.1 for the correction", "known_error": "Seventeen donors' levels were 0.19 eV from measured ones on average, but the six deeper than 0.1 eV were 0.4 off and the worst 1.7."}, "notes": ["Charges from +1 to −1 were calculated, in a supercell of 54 atoms whose images lie 13.7 Å apart. There, at one mean-value k-point, away from Γ, VASP relaxed eleven defect structures with PBEsol, and then, with r²SCAN+rVV10, the best at each charge that the defect held. A relaxation stops, often at its first step in the second functional, once it is predicted to gain under 4 meV more in the first or 8 meV in the second, and that gain is counted. One that runs out of steps may have up to 50 meV left. The size correction (after Kumagai and Oba) uses a static permittivity of 10.3 to 15.3 by axis.", "Only the nearest neighbours are listed, so longer bonds may be left out.", "The remaining notes are on the crystal's structure and ground state.", "The gap in r²SCAN+rVV10 is typically 20 to 30% too narrow, by our tests.", "With spin–orbit coupling a gap in r²SCAN+rVV10 is usually too narrow, so it needn't be nearer the real one than the gap without."], "caution": "Some of these results are doubtful; see the notes after them.", "structure": {"cell": {"a": 4.589, "c": 19.305}, "sites": [["Sr", "2a", 0, 0, 0], ["Sr", "4e", 0, 0, 0.3433], ["Te", "4e", 0, 0, 0.168], ["S", "2b", 0, 0, 0.5]], "relaxed_in": "r²SCAN+rVV10", "starting_structure": "a calculated one from the Alexandria database"}, "values": {"host_band_gap_eV": 3.03, "stable_charges": [1, 0], "further_charges_may_be_stable": true, "transition_levels": [{"charges": "+1/0", "above_valence_band_eV": 2.63, "below_conduction_band_eV": 0.4}]}, "ground_state": {"method": "r²SCAN+rVV10", "program": "our DFT code", "energy_above_hull_meV_per_atom": 64, "magnetic_order": "none"}, "notes_on_the_results": {"notes": ["VASP then ran DD-RSH-CAM on two of the defect's structures and on the perfect cell, with the atoms held. Those are the states that were stable in r²SCAN or might become so, and the hybrid hasn't tested any other charge. The valence-band top is the perfect cell's highest level, moved by r²SCAN's step from its k-point to the true top, and the gap of 3.0 eV is DD-RSH-CAM's by our DFT code. These values leave out spin–orbit coupling, which narrows the ground state's gap by 0.26 eV. DD-RSH-CAM's share of exact exchange falls from 100% at short range to 20% at long range, which is the inverse of the crystal's electronic permittivity, and is half way between at 0.4 Å.", "As the Fermi level rises through the gap, the defect's charge goes from +1 to 0. (+1/0) lies 2.63 eV above the valence-band top and 0.40 eV below the conduction-band bottom. No negative state was found to be stable in the gap.", "Counting from the valence-band top, the study from r²SCAN+rVV10's energies, in HSE06's gap of 2.5 eV, has (+1/0) at 2.21 eV. That puts (+1/0) 0.29 eV below HSE06's conduction-band bottom.", "At a charge of +1, it has 3 Sr at 2.56 Å, where S had 6 Sr at 3.03 to 3.24 Å (of which 3 Sr are now 4.02 to 4.52 Å away), and lies 1.2 Å off the site. At a charge of 0, with one unpaired electron and 61% of the atoms' spin on four Sr and one F, it has 3 Sr at 2.45 to 2.49 Å, where S had 6 Sr at 3.03 to 3.24 Å (of which 3 Sr are now 4.12 to 4.68 Å away), and lies 1.6 Å off the site.", "At a charge of −1 the extra electrons spread widely from each of the search's usual starting structures that settled in PBEsol, whose conduction band lies too low. So four distorted starting structures were relaxed again at a k-point where that band lies 0.25 eV higher. None gave a settled structure with those electrons localised in the gap. A DX centre isn't ruled out."]}, "run_times": {"this_property": ["Our DFT code, r²SCAN DFPT permittivity and Born charges with their ground state (6 atoms, 72 k-points, further k-points of its own for the field's response): 47 s on 4 vCPUs (Intel Xeon).", "Our DFT code, RPA@r²SCAN dielectric matrix at one q-point with its ground state (6 atoms, 9 k-points, 848 empty bands, 150 eV screening cutoff): 35 s on 16 vCPUs (Intel Xeon).", "Our DFT code, DD-RSH-CAM single point (6 atoms, 75 k-points): 43 s on 16 vCPUs (Intel Xeon).", "Our DFT code, DD-RSH-CAM's screened stand-in single point with band energies (6 atoms, 75 k-points, bands at 3 k-points): 60 s on 16 vCPUs (Intel Xeon).", "Our DFT code, r²SCAN single point, 2 runs (6 atoms): 5 s (75 k-points) and 7 s (243 k-points) on 4 vCPUs (AMD EPYC).", "Our DFT code, r²SCAN single point with band energies, 4 runs (6 atoms): from 5 s (75 k-points, bands at 6 k-points) to 10 s (75 k-points, bands at 50 k-points) on 4 vCPUs, summing to 30 s.", "Our DFT code, HSE06 single point with band energies (6 atoms, 75 k-points, bands at 3 k-points): 66 s on 16 vCPUs (Intel Xeon).", "Our DFT code, r²SCAN DFPT Γ-point phonons, permittivity and Born charges with their ground state (6 atoms, 72 k-points, further k-points of its own for the field's response): 26 s on 16 vCPUs (Intel Xeon).", "pydefect, finite-size charge corrections, 10 runs: 2 s each on 4 vCPUs (AMD EPYC), summing to 20 s.", "Its runs, timed or not, include those on the perfect crystal, and the semilocal search for the defect's structures."]}}